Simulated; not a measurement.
{"formula": "C8H3Br2NO2", "space_group": "P-1", "property": "electric field gradients and quadrupole couplings", "method": {"name": "r²SCAN+rVV10", "program": "dft", "known_error": "In our tests on 74 crystals, 83 quadrupole couplings of various elements lay typically 10% from the measured ones, and within 25% four times in five, though small ones can be far off."}, "notes": ["The gradients are for atoms at rest. Vzz is the tensor's principal value of largest size. A coupling is the size of eQVzz/h, for the isotope's tabulated quadrupole moment Q (Stone, IAEA, INDC(NDS)-0833, 2021). A site's number counts its element's sites in the structure's order.", "Our tests had no ²H, and no ¹⁴N in a molecule. Where water or a CH₃, NH₃ or NH₄ group turns, a measured coupling is an average, and can be far smaller.", "The remaining notes are on the crystal's structure and ground state.", "In a crystal of molecules, the gap in r²SCAN+rVV10 was typically 35 to 45% narrower than by G₀W₀ in our tests."], "values": {"sites": {"C1": {"Vzz_1e21_V_per_m2": -2.75, "asymmetry": 0.45}, "C2": {"Vzz_1e21_V_per_m2": -2.66, "asymmetry": 0.45}, "C3": {"Vzz_1e21_V_per_m2": -2.83, "asymmetry": 0.74}, "C4": {"Vzz_1e21_V_per_m2": 3.01, "asymmetry": 0.36}, "C5": {"Vzz_1e21_V_per_m2": 2.14, "asymmetry": 0.65}, "C6": {"Vzz_1e21_V_per_m2": 3.64, "asymmetry": 0.59}, "C7": {"Vzz_1e21_V_per_m2": 2.82, "asymmetry": 0.37}, "C8": {"Vzz_1e21_V_per_m2": -2.78, "asymmetry": 0.59}, "C9": {"Vzz_1e21_V_per_m2": 3.29, "asymmetry": 0.44}, "C10": {"Vzz_1e21_V_per_m2": 2.3, "asymmetry": 0.58}, "C11": {"Vzz_1e21_V_per_m2": 2.2, "asymmetry": 0.66}, "C12": {"Vzz_1e21_V_per_m2": 3.0, "asymmetry": 0.34}, "C13": {"Vzz_1e21_V_per_m2": 2.42, "asymmetry": 0.5}, "C14": {"Vzz_1e21_V_per_m2": 3.66, "asymmetry": 0.61}, "C15": {"Vzz_1e21_V_per_m2": 3.49, "asymmetry": 0.57}, "C16": {"Vzz_1e21_V_per_m2": 3.47, "asymmetry": 0.64}, "H1": {"Vzz_1e21_V_per_m2": 2.8, "asymmetry": 0.06, "isotope": "2H", "quadrupole_coupling_size_MHz": 0.194, "highest_NQR_line_MHz": 0.148}, "H2": {"Vzz_1e21_V_per_m2": 2.71, "asymmetry": 0.07, "isotope": "2H", "quadrupole_coupling_size_MHz": 0.187, "highest_NQR_line_MHz": 0.143}, "H3": {"Vzz_1e21_V_per_m2": 2.7, "asymmetry": 0.05, "isotope": "2H", "quadrupole_coupling_size_MHz": 0.186, "highest_NQR_line_MHz": 0.142}, "H4": {"Vzz_1e21_V_per_m2": 2.84, "asymmetry": 0.16, "isotope": "2H", "quadrupole_coupling_size_MHz": 0.196, "highest_NQR_line_MHz": 0.155}, "H5": {"Vzz_1e21_V_per_m2": 2.73, "asymmetry": 0.19, "isotope": "2H", "quadrupole_coupling_size_MHz": 0.189, "highest_NQR_line_MHz": 0.15}, "H6": {"Vzz_1e21_V_per_m2": 2.8, "asymmetry": 0.06, "isotope": "2H", "quadrupole_coupling_size_MHz": 0.194, "highest_NQR_line_MHz": 0.148}, "O1": {"Vzz_1e21_V_per_m2": -15.0, "asymmetry": 0.06, "isotope": "17O", "quadrupole_coupling_size_MHz": 9.27, "highest_NQR_line_MHz": 2.78}, "O2": {"Vzz_1e21_V_per_m2": -16.3, "asymmetry": 0.1, "isotope": "17O", "quadrupole_coupling_size_MHz": 10.1, "highest_NQR_line_MHz": 3.02}, "O3": {"Vzz_1e21_V_per_m2": -14.4, "asymmetry": 0.12, "isotope": "17O", "quadrupole_coupling_size_MHz": 8.94, "highest_NQR_line_MHz": 2.68}, "O4": {"Vzz_1e21_V_per_m2": -15.6, "asymmetry": 0.02, "isotope": "17O", "quadrupole_coupling_size_MHz": 9.65, "highest_NQR_line_MHz": 2.9}, "N1": {"Vzz_1e21_V_per_m2": -5.88, "asymmetry": 0.24, "isotope": "14N", "quadrupole_coupling_size_MHz": 2.91, "highest_NQR_line_MHz": 2.36}, "N2": {"Vzz_1e21_V_per_m2": -5.62, "asymmetry": 0.3, "isotope": "14N", "quadrupole_coupling_size_MHz": 2.78, "highest_NQR_line_MHz": 2.29}, "Br1": {"Vzz_1e21_V_per_m2": 79.2, "asymmetry": 0.13, "Vzz_axis": "towards a neighbouring C", "isotope": "79Br", "quadrupole_coupling_size_MHz": 591, "highest_NQR_line_MHz": 297}, "Br2": {"Vzz_1e21_V_per_m2": 79.5, "asymmetry": 0.15, "Vzz_axis": "towards a neighbouring C", "isotope": "79Br", "quadrupole_coupling_size_MHz": 593, "highest_NQR_line_MHz": 298}, "Br3": {"Vzz_1e21_V_per_m2": 76.9, "asymmetry": 0.13, "Vzz_axis": "towards a neighbouring C", "isotope": "79Br", "quadrupole_coupling_size_MHz": 574, "highest_NQR_line_MHz": 288}, "Br4": {"Vzz_1e21_V_per_m2": 76.4, "asymmetry": 0.1, "Vzz_axis": "towards a neighbouring C", "isotope": "79Br", "quadrupole_coupling_size_MHz": 571, "highest_NQR_line_MHz": 286}}}, "structure": {"cell": {"a": 6.72, "b": 10.764, "c": 12.133, "alpha": 102.98, "beta": 90.87, "gamma": 96.87}, "sites": [["C", "2i", 0.0106, 0.4775, 0.3077], ["C", "2i", 0.0224, 0.881, 0.8695], ["C", "2i", 0.0394, 0.462, 0.778], ["C", "2i", 0.0642, 0.9618, 0.795], ["C", "2i", 0.0878, 0.0332, 0.2809], ["C", "2i", 0.0925, 0.9584, 0.369], ["C", "2i", 0.0931, 0.6347, 0.1933], ["C", "2i", 0.1667, 0.1909, 0.1342], ["C", "2i", 0.1968, 0.5113, 0.3663], ["C", "2i", 0.2746, 0.6689, 0.2536], ["C", "2i", 0.2759, 0.1047, 0.2841], ["C", "2i", 0.3192, 0.1849, 0.2116], ["C", "2i", 0.3248, 0.6083, 0.3383], ["C", "2i", 0.4033, 0.0741, 0.3725], ["C", "2i", 0.4438, 0.769, 0.2466], ["C", "2i", 0.4741, 0.3309, 0.6118], ["H", "2i", 0.0547, 0.6808, 0.1265], ["H", "2i", 0.211, 0.0172, 0.798], ["H", "2i", 0.2382, 0.4632, 0.431], ["H", "2i", 0.2784, 0.1813, 0.6555], ["H", "2i", 0.3272, 0.9495, 0.485], ["H", "2i", 0.4647, 0.2409, 0.2132], ["O", "2i", 0.038, 0.1162, 0.6038], ["O", "2i", 0.3761, 0.3539, 0.5359], ["O", "2i", 0.421, 0.887, 0.5992], ["O", "2i", 0.4614, 0.8429, 0.1837], ["N", "2i", 0.2837, 0.9872, 0.419], ["N", "2i", 0.4165, 0.2357, 0.67], ["Br", "2i", 0.1676, 0.6517, 0.6513], ["Br", "2i", 0.2267, 0.8711, 0.9739], ["Br", "2i", 0.2277, 0.299, 0.0335], ["Br", "2i", 0.2884, 0.5135, 0.8602]], "relaxed_in": "r²SCAN+rVV10", "starting_structure": "a measured one from the Crystallography Open Database"}, "ground_state": {"method": "r²SCAN+rVV10", "program": "dft", "energy_above_hull_meV_per_atom": 243, "magnetic_order": "none"}, "notes_on_the_results": {"notes": ["By Löwdin's projections, Br1's p orbital along the axis of Vzz holds 1.15 electrons, and the two across it 1.93 each on average; Br2's p orbital along the axis of Vzz holds 1.15 electrons, and the two across it 1.93 each on average; Br3's p orbital along the axis of Vzz holds 1.18 electrons, and the two across it 1.93 each on average. These counts move charge from anions to cations, so they compare only between sites with like neighbours, and to about 0.03 electron. In our tests such counts followed large changes of a gradient, but not always those of about 10%.", "The remaining notes are on the crystal's structure and ground state.", "Its volume ends 6% smaller than in the measured structure from which it began. The calculation leaves out thermal and zero-point expansion."]}, "run_times": {"this_property": ["r²SCAN+rVV10 single point with electric field gradients (64 atoms, 60 k-points): 32 s on 16 vCPUs (AMD EPYC).", "r²SCAN+rVV10 single point (64 atoms, 60 k-points): 68 s on 16 vCPUs (Intel Xeon).", "Together these used 27 vCPU-minutes."]}}